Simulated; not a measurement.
{"material": "amorphous As₄₇Se₅₃", "family": "selector and phase-change alloys", "design": {"base": "As", "second": "Se", "second_percent": 53, "third": null, "third_percent": 0, "fourth": null, "fourth_percent": 0}, "nominal_atomic_percent": {"As": 47.0, "Se": 53.0}, "method": "One cell of this glass, which learned potentials quenched from the melt and DFT then relaxed. One cell's values scatter about the glass's. The melts were cooled under a load, which was chosen to bring six trial glasses near their measured densities. So fast a quench leaves more disorder than a real glass has, and the composition may really crystallise or unmix. VASP then calculated the cells in r²SCAN+rVV10 at one k-point, without spin. A cell counts as relaxed if no force is over 0.15 eV/Å. A learned potential proposes how the ions follow a strain or a field, and directions in which it slides are pinned. That can leave one cell's modulus a fifth too high. The moduli are Voigt's averages, an upper bound. Neighbours are counted within 0.4 Å of the sum of their covalent radii but not across four-membered rings, and their means are over the atoms. The mean bond length averages each kind of bond's median. The formation energy is from the elements' crystals and molecules, whose runs had their own cutoff and k-meshes, with no correction. The electrons' responses are plain r²SCAN's. The spectrum is of independent electrons on a finer mesh, with the empty bands raised by HSE06's shift. Tauc's line is fitted where α is 100,000 to 400,000 per cm. The index is at 1550 nm, from that spectrum alone. The index leaves out the defects' absorption, below the Tauc gap or under 0.25 eV in r²SCAN. A nearly gapless cell's index can be a fifth from the others'.", "check_against_measurements": {"summary": "Against measurements on chalcogenide films and glasses, this method's mean error, and its root-mean-square error in a change, were: density 3% low and 4% (32 cases, and 1 with no value); Young's modulus 14% low and 20% (32 cases); index 7% high and 11% (18 cases); dielectric constant κ 4% high and 24% (8 cases, and 2 with no value); Tauc gap 22% low and 29% (27 cases). Over amorphous materials of all sorts, they were 1% high and 2% for 50 bond lengths, and 1% high and 13% for 53 coordination numbers. Between like materials the Tauc gap did no better than predicting no change. There were too few cases to judge dielectric constant κ. No formation energy or thermal conductivity was compared.", "properties": {"density": {"bar": "met", "least_change_taken_as_resolved": "10%"}, "Young's modulus": {"bar": "missed, with an error in a change of 20%, against a bar of 13% and 44% for predicting no change", "least_change_taken_as_resolved": "22%"}, "refractive index": {"bar": "missed, with an error in a change of 11%, against a bar of 3.5% and 22% for predicting no change", "least_change_taken_as_resolved": "13%"}, "mean bond length": {"bar": "missed, with an error in a change of 2.7% among films, against a bar of 2% and 22% for predicting no change", "least_change_taken_as_resolved": "4%"}, "mean coordination number": {"bar": "missed, with an error in a change of 13% (15% among films), against a bar of 10% and 69% for predicting no change", "least_change_taken_as_resolved": "17%"}}, "failed": {"Tauc gap, between like materials": "an error in a change of 29%, against a bar of 9% and 24% for predicting no change"}}, "atoms_in_the_cell": {"As": 48, "Se": 54}, "density_g_per_cm3": 4.287, "youngs_modulus_gpa": 12.728, "mean_coordination": 2.471, "mean_bond_length_angstrom": 2.435, "formation_energy_ev_per_atom": -0.02, "static_dielectric_constant": 9.569, "refractive_index": 2.803, "tauc_gap_ev": 1.559, "bulk_modulus_gpa": 10.697, "shear_modulus_gpa": 4.889, "electronic_dielectric_constant": 7.476, "hse06_gap_between_levels_at_gamma_ev": 1.791, "failures": [], "structure_from_the_learned_potential": {"cubic_cell_side_angstrom": 14.314, "positions_angstrom": {"As": [[6.512, 3.017, 11.903], [12.867, 10.83, 6.453], [6.541, 2.101, 1.967], [10.523, 4.551, 2.169], [7.929, 5.27, 6.64], [13.369, 1.885, 9.05], [5.485, 10.282, 2.251], [4.056, 3.205, 7.786], [2.838, 0.062, 5.929], [11.965, 13.137, 1.275], [4.834, 4.709, 0.396], [14.283, 1.45, 1.064], [6.611, 1.094, 8.297], [3.916, 9.497, 10.961], [10.615, 4.612, 8.51], [3.838, 7.884, 7.711], [13.279, 6.418, 0.273], [10.764, 9.341, 0.284], [1.635, 5.508, 7.066], [6.347, 0.744, 13.974], [2.679, 8.677, 3.909], [7.015, 8.699, 6.912], [5.903, 13.202, 7.268], [8.929, 11.015, 3.11], [0.248, 8.616, 8.489], [14.198, 4.384, 1.437], [1.919, 5.297, 2.547], [1.619, 2.245, 13.631], [0.664, 7.984, 11.72], [5.906, 12.817, 0.513], [1.991, 1.932, 7.339], [7.015, 3.378, 5.222], [13.426, 7.129, 5.598], [12.515, 7.388, 7.886], [0.14, 14.309, 11.77], [9.706, 2.405, 13.577], [1.03, 11.182, 12.986], [10.792, 9.401, 6.171], [0.377, 9.186, 6.073], [8.289, 9.588, 11.873], [3.719, 11.904, 3.053], [7.831, 14.132, 4.641], [0.436, 13.481, 3.545], [5.969, 11.818, 12.622], [10.132, 1.255, 8.363], [9.073, 5.585, 11.374], [8.573, 12.605, 9.891], [12.088, 9.281, 12.471]], "Se": [[0.168, 14.078, 9.378], [3.643, 6.221, 5.929], [4.829, 9.633, 6.391], [2.691, 5.784, 0.318], [8.627, 0.211, 13.469], [4.692, 1.749, 9.585], [4.59, 8.1, 2.525], [14.022, 5.847, 12.372], [12.365, 13.796, 3.571], [3.569, 13.081, 7.833], [5.981, 7.383, 8.687], [9.993, 13.16, 8.04], [8.991, 1.925, 5.099], [7.226, 7.011, 5.156], [3.544, 13.038, 0.937], [13.339, 10.683, 8.815], [13.96, 2.369, 12.196], [7.696, 0.47, 10.341], [0.624, 13.44, 5.974], [6.796, 10.768, 4.225], [4.229, 2.629, 1.493], [4.72, 9.899, 13.216], [7.064, 4.458, 3.146], [0.885, 7.419, 2.894], [7.798, 3.894, 13.83], [5.749, 0.599, 3.716], [12.684, 4.426, 3.27], [4.454, 4.148, 12.4], [2.971, 7.315, 11.359], [7.325, 4.479, 10.156], [11.118, 5.399, 14.274], [11.385, 1.529, 10.431], [10.305, 5.126, 6.188], [1.287, 1.407, 3.099], [10.218, 2.204, 1.592], [1.986, 10.914, 10.749], [1.787, 10.548, 2.666], [10.432, 9.738, 10.794], [9.74, 6.73, 9.367], [10.035, 11.474, 5.151], [8.929, 13.394, 2.578], [6.629, 11.591, 8.895], [11.639, 8.135, 4.324], [2.456, 0.346, 12.411], [12.066, 10.753, 1.733], [12.132, 1.474, 7.01], [0.982, 8.961, 13.891], [8.025, 7.324, 12.727], [13.021, 11.474, 12.293], [8.821, 10.687, 13.928], [14.279, 13.398, 0.563], [1.196, 3.546, 5.715], [12.958, 5.19, 8.718], [2.674, 4.68, 9.088]]}}, "structure_relaxed_by_dft": {"cubic_cell_side_angstrom": 14.494, "positions_angstrom": {"As": [[6.361, 3.127, 12.084], [13.039, 10.863, 6.487], [6.496, 2.056, 2.205], [10.887, 4.511, 1.238], [7.91, 5.352, 6.74], [13.416, 1.871, 9.338], [5.568, 10.575, 2.455], [3.996, 3.455, 7.971], [2.725, 0.287, 6.085], [12.359, 13.078, 1.182], [4.881, 4.634, 0.499], [14.469, 1.369, 1.089], [6.584, 1.381, 8.431], [4.169, 10.045, 11.248], [10.636, 4.643, 8.609], [3.79, 8.064, 7.803], [13.791, 6.24, 14.351], [11.294, 9.185, 0.264], [1.501, 5.695, 7.207], [6.138, 14.488, 13.246], [2.69, 8.841, 3.929], [6.975, 8.815, 6.946], [5.839, 13.626, 7.38], [8.922, 11.354, 3.202], [0.107, 8.597, 8.567], [0.105, 4.41, 1.402], [1.922, 5.413, 2.785], [1.379, 2.31, 13.685], [1.224, 8.023, 11.757], [6.054, 13.418, 0.964], [1.929, 2.145, 7.554], [7.039, 3.379, 5.426], [13.45, 7.13, 5.661], [12.502, 7.432, 7.947], [0.432, 14.183, 11.826], [9.473, 2.141, 13.545], [1.048, 11.322, 12.907], [10.918, 9.511, 6.13], [0.313, 9.152, 6.141], [8.614, 9.388, 12.277], [3.715, 12.09, 3.286], [7.938, 14.377, 4.909], [0.493, 13.734, 3.672], [6.379, 11.987, 13.409], [10.198, 1.346, 8.4], [9.165, 5.417, 11.556], [8.578, 12.964, 9.892], [12.413, 9.27, 12.439]], "Se": [[0.026, 14.191, 9.474], [3.543, 6.342, 6.071], [4.815, 9.789, 6.443], [2.918, 6.02, 0.674], [8.569, 14.365, 13.49], [4.654, 1.967, 9.753], [4.661, 8.4, 2.514], [0.509, 5.765, 12.336], [12.595, 13.883, 3.48], [3.522, 13.512, 7.996], [5.927, 7.549, 8.759], [9.895, 13.455, 7.947], [9.06, 2.015, 5.337], [7.07, 7.024, 5.255], [3.666, 13.452, 1.275], [13.469, 10.723, 8.866], [13.774, 1.711, 12.558], [7.797, 0.697, 10.388], [0.49, 13.884, 6.1], [6.874, 11.097, 4.459], [4.193, 2.627, 1.646], [4.248, 10.927, 13.506], [7.174, 4.205, 3.193], [0.862, 7.561, 2.923], [7.683, 3.689, 14.111], [5.784, 0.7, 4.109], [12.7, 4.625, 2.851], [4.232, 4.046, 12.755], [3.636, 7.714, 11.677], [7.048, 4.871, 10.571], [12.113, 4.652, 13.632], [11.364, 1.42, 10.535], [10.291, 5.297, 6.309], [1.238, 1.5, 3.16], [10.489, 2.108, 1.231], [1.989, 10.919, 10.654], [1.853, 10.715, 2.669], [10.576, 9.828, 10.989], [9.821, 6.698, 9.633], [10.364, 11.613, 5.057], [9.072, 13.769, 2.848], [6.556, 12.027, 9.019], [11.774, 8.179, 4.306], [2.601, 0.663, 12.406], [12.516, 10.678, 1.679], [12.284, 1.595, 7.192], [1.064, 9.101, 13.914], [8.876, 7.163, 13.213], [13.195, 11.523, 12.315], [9.265, 10.427, 14.33], [0.169, 13.472, 0.588], [1.072, 3.695, 5.897], [12.972, 5.22, 8.721], [2.548, 4.916, 9.247]]}}, "run_times": ["melt and quench on a learned NEP in LAMMPS, and an anneal on PET-MAD-S 1.6, 6 runs (98 to 102 atoms): 699 to 1,343 s each on 4 vCPUs (AMD EPYC, Intel Xeon).", "r²SCAN+rVV10 relaxation in VASP, 6 runs (98 to 102 atoms): 625 to 914 s each on 16 vCPUs (AMD EPYC, Intel Xeon).", "r²SCAN response to a field in VASP, 4 runs (98 to 102 atoms): 1,065 to 1,779 s each on 16 vCPUs (AMD EPYC, Intel Xeon).", "r²SCAN+rVV10 force constants in VASP, 4 runs (98 to 102 atoms): 441 to 704 s each on 16 vCPUs (AMD EPYC).", "r²SCAN+rVV10 elastic constants in VASP, 6 runs (98 to 102 atoms): 592 to 1,325 s each on 16 vCPUs (AMD EPYC, Intel Xeon).", "HSE06 levels in VASP, 4 runs (98 to 102 atoms): 174 to 189 s each on 16 vCPUs (AMD EPYC, Intel Xeon).", "r²SCAN optical spectrum in VASP, 4 runs (98 to 102 atoms): 357 to 457 s each on 16 vCPUs (Intel Xeon)."]}